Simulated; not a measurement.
{"formula": "NiAl", "space_group": "Pm-3m", "property": "dilute substitutional solute", "of": {"solute": "Au"}, "method": {"name": "r²SCAN supercell, relaxed in a fixed cell and corrected for its strain", "program": "dft", "known_error": "In pure non-magnetic metals, plain r²SCAN missed 22 measured heats of solution by 0.13 eV on average and up to 0.5, 32 changes of volume by 0.6 Å³ and up to 3.8, with transition metals' the worst, and 18 bindings with a vacancy by 0.07 eV and up to 0.2, and all three heats at saturation were 0.3 to 0.7 eV too high; no compound was checked."}, "notes": ["One atom of Au took the place of one of Ni or Al in a supercell of 64 atoms that repeats every 9.9 Å, and the atoms were relaxed in the fixed cell. Each of two unlike sites was calculated.", "No site between the atoms was calculated. Each relaxation kept its starting symmetry, so a lower form with less would have been missed. Zero-point motion and the entropy of vibrations are left out."], "caution": "Some of these results are doubtful; see the notes after them.", "structure": {"cell": {"a": 2.863}, "sites": [["Ni", "1a", 0, 0, 0], ["Al", "1b", 0.5, 0.5, 0.5]], "relaxed_in": "r²SCAN", "starting_structure": "a measured one from the Crystallography Open Database"}, "values": {"replaces": "Ni", "heat_of_solution_from_its_element_eV": 0.37, "chemical_potential_of_the_replaced_atom_for_that_heat_from_its_element_eV": -0.83, "heat_of_solution_at_saturation_eV": 0.37, "change_of_volume_Å3_per_solute_atom": 8.9, "strongest_binding_with_a_neighbouring_vacancy_eV": 0.1, "that_vacancy_is_of": "Ni"}, "ground_state": {"method": "r²SCAN", "program": "dft", "energy_above_hull_meV_per_atom": 0, "magnetic_order": "none"}, "notes_on_the_results": {"notes": ["Its heat of solution on Ni is 0.37 eV, counted from fcc Au (space group Fm-3m). That is for the growth of the host that favours the solute most, with a chemical potential, counted from the element at 0 K, of −0.83 eV for Ni, in equilibrium with solid Ni₃Al₄ from the Materials Project. It would be 0.37 eV on Al, in the growth that favours each. So those differences aren't site preferences. In a growth in which the host is poorest in Ni, the Au prefers the site of Ni to that of Al by 0.63 eV. In a growth in which the host is poorest in Al, the Au prefers the site of Al to that of Ni by 0.62 eV. None of the compounds of Au that were calculated would form first in that growth, so the heat at saturation is the same. The higher that is, the less dissolves.", "Relaxing moves the nearest atoms: 8 Al by 0.09 Å outwards on average; 6 Ni by 0.02 Å outwards on average. By the cell's stress and the host's bulk modulus, each atom of Au would swell the crystal by 8.9 Å³, or 76% of a mean atom's volume. For the fixed cell's strain, 0.04 eV has been taken off its energy there. For so large a misfit, larger cells changed the heats by up to 0.2 eV in our tests. No moment was put on the solute.", "Its binding energy with a vacancy of Ni at 2.86 Å is 0.10 eV, so they attract. There the Au, which is on Ni, hardly moves towards the empty site or away. That is counted from the solute and the vacancy in cells of their own, with every cell corrected for its strain. A lone vacancy takes 0.20 eV on Ni and 2.23 eV on Al, in the growth for which the heat of solution is given.", "With a vacancy of Al at 2.48 Å, the Au moves over half way into the empty site, and the cell lies 1.76 eV under the two apart. That can part into other defects than those two, so it isn't counted as a binding, though it may be bound.", "The remaining notes are on the crystal's structure and ground state.", "Learned potentials relaxed some other structures of this formula and put them higher, and DFT didn't calculate them, so one may still be lower."]}, "run_times": {"this_property": ["Choice of a supercell: 3 s on 16 vCPUs (Intel Xeon).", "r²SCAN single point, 3 runs (2 atoms, 6,912 k-points): 9 to 10 s each on 4 vCPUs (Intel Xeon), summing to 28 s.", "r²SCAN single point, 12 runs: from 22 s (64 atoms, 3×3×3 k-mesh, spin-polarised) to 2.0 min (63 atoms, 6×6×6 k-mesh) on 16 vCPUs, summing to 10 min.", "r²SCAN relaxation in a fixed cell, 12 runs (3×3×3 k-mesh): from 12 s (64 atoms, 4 steps) to 98 s (63 atoms, 14 steps) on 16 vCPUs, summing to 6.5 min.", "Together these used 4.5 vCPU-hours.", "Its runs, timed or not, include those on the perfect crystal, but not any shared ones behind its elements' energies and its competing phases."]}}